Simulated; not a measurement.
{"formula": "C12H26O2", "space_group": "P2_1/c", "property": "electric field gradients and quadrupole couplings", "method": {"name": "r²SCAN+rVV10", "program": "dft", "known_error": "In our tests on 74 crystals, 83 quadrupole couplings of various elements lay typically 10% from the measured ones, and within 25% four times in five, though small ones can be far off."}, "notes": ["The gradients are for atoms at rest. Vzz is the tensor's principal value of largest size. A coupling is the size of eQVzz/h, for the isotope's tabulated quadrupole moment Q (Stone, IAEA, INDC(NDS)-0833, 2021). A site's number counts its element's sites in the structure's order.", "Our tests had no ²H. Where water or a CH₃, NH₃ or NH₄ group turns, a measured coupling is an average, and can be far smaller.", "The remaining notes are on the crystal's structure and ground state.", "In a crystal of molecules, the gap in r²SCAN+rVV10 was typically 35 to 45% narrower than by G₀W₀ in our tests."], "caution": "Some of these results are doubtful; see the notes after them.", "structure": {"cell": {"a": 4.681, "b": 5.042, "c": 24.008, "beta": 93.04}, "sites": [["C", "4e", 0.0476, -0.0051, 0.1203], ["C", "4e", 0.1349, 0.2364, 0.5979], ["C", "4e", 0.143, 0.5168, 0.3305], ["C", "4e", 0.2278, 0.2519, 0.8089], ["C", "4e", 0.3215, 0.257, 0.5481], ["C", "4e", 0.4069, 0.5108, 0.0249], ["H", "4e", 0.0575, 0.6207, 0.9139], ["H", "4e", 0.0624, 0.1191, 0.9134], ["H", "4e", 0.0304, 0.6282, 0.2969], ["H", "4e", 0.036, 0.1348, 0.2953], ["H", "4e", 0.2396, 0.6193, 0.6329], ["H", "4e", 0.2082, 0.1281, 0.0149], ["H", "4e", 0.2477, 0.124, 0.6315], ["H", "4e", 0.2138, 0.6254, 0.0131], ["H", "4e", 0.3369, 0.6292, 0.3427], ["H", "4e", 0.3408, 0.1339, 0.3422], ["H", "4e", 0.5146, 0.1282, 0.0598], ["H", "4e", 0.4756, 0.1078, 0.2521], ["H", "4e", 0.4798, 0.1261, 0.442], ["O", "4e", 0.4087, 0.2169, 0.7634]], "relaxed_in": "r²SCAN+rVV10", "starting_structure": "a measured one from the Crystallography Open Database"}, "values": {"sites": {"C1": {"Vzz_1e21_V_per_m2": -0.36, "asymmetry": 0.48}, "C2": {"Vzz_1e21_V_per_m2": -0.31, "asymmetry": 0.18}, "C3": {"Vzz_1e21_V_per_m2": -0.48, "asymmetry": 0.24}, "C4": {"Vzz_1e21_V_per_m2": 3.78, "asymmetry": 0.07}, "C5": {"Vzz_1e21_V_per_m2": -0.25, "asymmetry": 0.07}, "C6": {"Vzz_1e21_V_per_m2": -0.26, "asymmetry": 0.08}, "H1": {"Vzz_1e21_V_per_m2": 2.72, "asymmetry": 0.02, "isotope": "2H", "quadrupole_coupling_size_MHz": 0.188, "highest_NQR_line_MHz": 0.142}, "H2": {"Vzz_1e21_V_per_m2": 2.71, "asymmetry": 0.03, "isotope": "2H", "quadrupole_coupling_size_MHz": 0.188, "highest_NQR_line_MHz": 0.142}, "H3": {"Vzz_1e21_V_per_m2": 2.7, "asymmetry": 0.02, "isotope": "2H", "quadrupole_coupling_size_MHz": 0.187, "highest_NQR_line_MHz": 0.141}, "H4": {"Vzz_1e21_V_per_m2": 2.59, "asymmetry": 0.07, "isotope": "2H", "quadrupole_coupling_size_MHz": 0.179, "highest_NQR_line_MHz": 0.138}, "H5": {"Vzz_1e21_V_per_m2": 2.73, "asymmetry": 0.03, "isotope": "2H", "quadrupole_coupling_size_MHz": 0.188, "highest_NQR_line_MHz": 0.143}, "H6": {"Vzz_1e21_V_per_m2": 2.71, "asymmetry": 0.02, "isotope": "2H", "quadrupole_coupling_size_MHz": 0.188, "highest_NQR_line_MHz": 0.142}, "H7": {"Vzz_1e21_V_per_m2": 2.7, "asymmetry": 0.02, "isotope": "2H", "quadrupole_coupling_size_MHz": 0.187, "highest_NQR_line_MHz": 0.141}, "H8": {"Vzz_1e21_V_per_m2": 2.72, "asymmetry": 0.02, "isotope": "2H", "quadrupole_coupling_size_MHz": 0.188, "highest_NQR_line_MHz": 0.142}, "H9": {"Vzz_1e21_V_per_m2": 2.72, "asymmetry": 0.02, "isotope": "2H", "quadrupole_coupling_size_MHz": 0.188, "highest_NQR_line_MHz": 0.142}, "H10": {"Vzz_1e21_V_per_m2": 2.64, "asymmetry": 0.07, "isotope": "2H", "quadrupole_coupling_size_MHz": 0.182, "highest_NQR_line_MHz": 0.14}, "H11": {"Vzz_1e21_V_per_m2": 2.72, "asymmetry": 0.02, "isotope": "2H", "quadrupole_coupling_size_MHz": 0.188, "highest_NQR_line_MHz": 0.142}, "H12": {"Vzz_1e21_V_per_m2": 3.33, "asymmetry": 0.18, "isotope": "2H", "quadrupole_coupling_size_MHz": 0.23, "highest_NQR_line_MHz": 0.183}, "H13": {"Vzz_1e21_V_per_m2": 2.72, "asymmetry": 0.02, "isotope": "2H", "quadrupole_coupling_size_MHz": 0.188, "highest_NQR_line_MHz": 0.142}, "O": {"Vzz_1e21_V_per_m2": -16.7, "asymmetry": 0.84, "Vzz_axis": "at 89° to the line to its nearest atom, an H", "isotope": "17O", "quadrupole_coupling_size_MHz": 10.3, "highest_NQR_line_MHz": 2.81}}}, "ground_state": {"method": "r²SCAN+rVV10", "program": "dft", "energy_above_hull_meV_per_atom": 64, "magnetic_order": "none"}, "notes_on_the_results": {"notes": ["By Löwdin's projections, O's p orbital along the axis of Vzz holds 1.93 electrons, and the two across it 1.50 each on average. These counts move charge from anions to cations, so they compare only between sites with like neighbours, and to about 0.03 electron. In our tests such counts followed large changes of a gradient, but not always those of about 10%.", "Where the asymmetry is near 1, Vzz's sign and axis say little.", "The remaining notes are on the crystal's structure and ground state.", "Its volume ends 10% smaller than in the measured structure from which it began. The calculation leaves out thermal and zero-point expansion."]}, "run_times": {"this_property": ["r²SCAN+rVV10 single point with electric field gradients (80 atoms, 84 k-points): 15 s on 16 vCPUs (AMD EPYC).", "r²SCAN+rVV10 single point (80 atoms, 84 k-points): 21 s on 16 vCPUs (AMD EPYC).", "Together these used 9.6 vCPU-minutes."]}}